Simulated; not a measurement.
{"formula": "Rh2ZrAl", "space_group": "I4/mmm", "property": "electric field gradients and quadrupole couplings", "method": {"name": "r²SCAN", "program": "dft", "known_error": "In our tests on 74 crystals, 83 quadrupole couplings of various elements lay typically 10% from the measured ones, and within 25% four times in five, though small ones can be far off."}, "notes": ["The gradients are for atoms at rest. Vzz is the tensor's principal value of largest size. A coupling is the size of eQVzz/h, for the isotope's tabulated quadrupole moment Q (Stone, IAEA, INDC(NDS)-0833, 2021)."], "caution": "Some of these results are doubtful; see the notes after them.", "structure": {"cell": {"a": 4.277, "c": 6.81}, "sites": [["Rh", "4d", 0, 0.5, 0.25], ["Zr", "2a", 0, 0, 0], ["Al", "2b", 0, 0, 0.5]], "relaxed_in": "r²SCAN", "starting_structure": "a calculated one from the Open Quantum Materials Database"}, "values": {"sites": {"Rh": {"Vzz_1e21_V_per_m2": 0.58, "asymmetry": 0.0}, "Zr": {"Vzz_1e21_V_per_m2": -0.11, "asymmetry": 0.0, "isotope": "91Zr", "quadrupole_coupling_size_MHz": 0.483, "highest_NQR_line_MHz": 0.145}, "Al": {"Vzz_1e21_V_per_m2": -0.05, "asymmetry": 0.0, "Vzz_axis": "along c", "isotope": "27Al", "quadrupole_coupling_size_MHz": 0.163, "highest_NQR_line_MHz": 0.049}}}, "ground_state": {"method": "r²SCAN", "program": "dft", "energy_above_hull_meV_per_atom": 0, "magnetic_order": "none"}, "notes_on_the_results": {"notes": ["By Löwdin's projections, Al's p orbital along the axis of Vzz holds 0.83 electrons, and the two across it 0.78 each on average. These counts move charge from anions to cations, so they compare only between sites with like neighbours, and to about 0.03 electron. In our tests an imbalance of under 0.2 electron followed the gradient poorly.", "At Rh and Zr, a coarser mesh of k-points may change the gradient by up to a quarter, or by 0.04 × 10²¹ V/m² where it is small.", "The remaining notes are on the crystal's structure and ground state.", "Learned potentials relaxed some other structures of this formula and put them higher, and DFT didn't calculate them, so one may still be lower."]}, "run_times": {"this_property": ["r²SCAN single point with electric field gradients (4 atoms, 26×26×26 k-mesh): 15 s on 16 vCPUs (AMD EPYC).", "r²SCAN single point with electric field gradients (4 atoms, 19×19×19 k-mesh): 23 s on 4 vCPUs (AMD EPYC).", "r²SCAN single point (4 atoms, 3,456 k-points): 16 s on 4 vCPUs (AMD EPYC).", "Together these used 6.6 vCPU-minutes."]}}